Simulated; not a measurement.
{"film": "amorphous Ga–Zn oxide (Ga:Zn = 5:1)", "atoms_in_a_cell": {"Ga": 60, "Zn": 12, "O": 102}, "method": "Plane-wave PAW calculations in our DFT code, on periodic amorphous cells of about 72 metal atoms, which a learned potential quenched and r²SCAN relaxed. The other methods are single points there, and the nuclei are at rest. DD-PBE0 has 1/ε∞ of exact exchange, and HISS is a double range-separated hybrid. DD-RSH-CAM has Thomas and Fermi's range here, counting the d shells, which isn't fitted to ε(q) as the published method's is. In the gaps that share is 0.309 and that range 1.29 Å⁻¹, while for ε∞ DD-PBE0's share is 1.11 over r²SCAN's ε∞ of the cell. The structures are from the one k-point (¼, ¼, ¼), and the levels and masses from a 2×2×2 mesh that includes Γ. Permittivities are by perturbation theory, with the field on a shifted 2×2×2 mesh. The middle of the smooth cutoff is at 540 eV, or 510 in the hybrids and 570 in TASK, and the ageing's trials were at 330.", "film's_making": "The film is modelled by 8 cubic, periodic and stoichiometric cells of 174 atoms, with no surface and no hydrogen of their own. A learned potential cooled each from a melt, at 10 K/ps from 1,900 to 700 K, at no pressure. r²SCAN relaxed the cells to zero pressure, though a cube keeps a shear stress of about 1 GPa, and aged them: it put a vacancy (neutral, and +2) or a proton at each O, or a hydride beside each metal atom, relaxed, undid that and relaxed again, and kept any form that was over 0.04 eV lower with no O–O or metal–metal bond. A wider search can still find lower ones. A sputtered or ALD film isn't made so, and its structure may differ.", "definitions": "The gap is from the highest filled level to the lowest empty one. The former is a localised tail state, so it isn't a Tauc gap. An edge's zero is the electrostatic potential within 0.5 Å of the O nuclei, less the free atom's, as a mean. It depends on the PAW datasets, so only changes between films in one method mean anything. Those aren't band offsets, since the zero moves with O's neighbours, as a core level does. The mass is the mean of three at the conduction band's minimum, with no carriers. The ions' part is harmonic and at fixed strain, and one soft mode can raise it greatly, so a film's is its cells' median. A metal atom is bonded to each O within 2.65 Å for In, 2.4 for Ga and 2.5 for Zn. The number of atoms that a state is spread over is the inverse of the sum of their shares' squares. Bragg strength is the mean of the three largest |⟨exp(ik·r)⟩|², and crystal-like atoms are counted by Steinhardt's q₆, each for the more ordered of the cations and the anions. A cell that passed 0.35 or 25% was dropped.", "known_errors": "In one cell of InGaZnO₄, Γ alone gave gaps within 0.05 eV (1.1%) of this mesh's in r²SCAN, TASK, HSE06, PBE0, DD-RSH-CAM and G₀W₀, and finer meshes raised r²SCAN's ε∞ by 0.4%. G₀W₀'s gap there, at Γ, was 21% wider from HSE06 than from r²SCAN. Before any ageing, eight cells of InGaZnO₄ that were three times as large had mean gaps at Γ 11 ± 4% narrower in r²SCAN and 7 ± 2% in HSE06 than eight of this size (with standard errors). So the gap isn't converged in size, probably since a larger cell holds a deeper tail state. In r²SCAN those cells were 1.3 ± 0.8% denser, and their mean bonds 0.1 to 0.2% longer. For ten cells drawn at random across the films, r²SCAN in VASP (at 600 eV, with its own PAW datasets) gave gaps at Γ 1.2 to 2.7% narrower than our DFT code's, and pressures of 0.8 to 1.1 GPa, which our DFT code's stiffnesses turn into 0.8 to 1.2% more volume. With harder datasets, at 750 eV and Γ alone, one of them had −0.6 GPa.", "lab_check": "Against measured films, r²SCAN's densities of InGaZnO₄, In₂O₃ and Ga₂O₃ were 2.3% off and the peaks of six bond lengths 0.9% (root mean squares), within our bars of 5 and 2%. Ten measured gaps, of eight compositions from In:Ga:Zn 1:0:1 to Ga₂O₃, were compared with the nearest of ours. On average HSE06's were 21% too narrow, which misses our bar of 15%, r²SCAN's 56%, TASK's 25% and those of G₀W₀ on r²SCAN 6%, while HISS's were 8% too wide, DD-PBE0's 9% and DD-RSH-CAM's 34%. A measured gap is an extrapolated onset, which leaves out the tail states that set these. HSE06's changes with composition were off by 18% of the measured changes (0.14 eV), within our bar of 50%. With no bar set, for InGaZnO₄ and Ga₂O₃ the root of DD-PBE0's ε∞ was 3 to 5% under the refractive index at 620 to 980 nm, and that ε∞ with the ions' part was 1 and 10% over the static permittivity. The masses and edges weren't checked.", "cell": 7, "structure_in_r²SCAN": {"cube's_side_Å": 12.8622, "positions_Å": ["Ga 4.939 11.724 8.142", "Ga 11.412 6.607 7.617", "Ga 4.499 2.485 2.939", "Ga 2.187 5.797 4.470", "Ga 10.883 10.589 10.977", "Ga 0.735 9.480 10.569", "Ga 11.597 0.684 1.730", "Ga 1.031 6.043 9.715", "Ga 10.324 3.475 2.766", "Ga 8.773 6.848 9.734", "Ga 7.068 4.256 10.058", "Ga 12.404 4.216 5.224", "Ga 11.691 10.878 3.589", "Ga 11.398 2.034 11.796", "Ga 7.342 9.696 6.193", "Ga 9.837 1.530 9.456", "Ga 1.618 12.459 2.406", "Ga 6.714 12.560 4.817", "Ga 8.348 1.287 6.766", "Ga 5.365 6.848 9.816", "Ga 3.503 5.509 1.609", "Ga 12.488 7.397 4.889", "Ga 5.525 2.560 6.068", "Ga 2.552 10.299 7.683", "Ga 2.531 9.883 0.509", "Ga 1.863 2.999 9.710", "Ga 3.967 9.473 10.455", "Ga 4.393 1.581 0.044", "Ga 4.376 10.542 5.174", "Ga 2.709 0.886 4.758", "Ga 0.115 0.024 9.710", "Ga 9.421 4.731 12.553", "Ga 0.499 12.339 6.330", "Ga 5.937 11.553 12.136", "Ga 10.960 7.480 11.994", "Ga 1.511 10.229 4.376", "Ga 0.925 2.324 7.218", "Ga 6.693 9.448 9.419", "Ga 1.500 3.215 2.723", "Ga 4.818 7.931 7.089", "Ga 9.062 0.018 12.483", "Ga 7.008 7.389 4.009", "Ga 4.893 2.265 9.121", "Ga 6.652 9.680 1.790", "Ga 12.212 5.468 1.653", "Ga 7.470 1.772 2.216", "Ga 9.832 5.825 5.055", "Ga 9.853 9.960 0.982", "Ga 9.612 9.414 8.338", "Ga 3.438 4.913 7.554", "Ga 8.195 7.340 0.916", "Ga 9.591 8.752 3.841", "Ga 1.189 7.158 12.670", "Ga 5.148 5.541 4.978", "Ga 1.502 7.622 7.103", "Ga 9.101 4.191 7.726", "Ga 5.000 7.687 12.851", "Ga 7.286 2.085 11.745", "Ga 1.359 0.991 12.465", "Ga 7.188 4.380 3.550", "Zn 1.428 3.907 12.569", "Zn 9.875 11.635 6.039", "Zn 4.046 8.278 2.987", "Zn 8.057 12.062 9.672", "Zn 12.467 10.047 7.648", "Zn 12.742 8.502 2.284", "Zn 4.531 11.972 2.255", "Zn 8.981 11.840 3.160", "Zn 3.431 0.115 10.320", "Zn 11.306 1.265 4.898", "Zn 11.115 4.542 10.054", "Zn 6.222 4.725 12.711", "O 5.522 9.602 6.302", "O 6.081 3.954 5.074", "O 1.706 0.912 6.289", "O 7.863 9.127 7.882", "O 10.561 1.129 0.290", "O 4.775 3.299 7.580", "O 5.716 11.061 1.032", "O 7.633 0.333 3.348", "O 6.582 2.495 9.845", "O 7.631 11.976 11.598", "O 10.614 7.454 4.723", "O 3.849 8.682 1.034", "O 0.376 3.916 1.487", "O 3.190 9.513 4.209", "O 9.866 6.184 11.185", "O 1.616 0.054 10.913", "O 3.194 6.511 3.114", "O 5.780 5.309 10.738", "O 10.638 10.305 7.174", "O 1.146 4.257 4.260", "O 12.517 8.052 7.080", "O 10.830 4.424 4.272", "O 10.778 12.115 2.447", "O 2.123 5.702 0.382", "O 12.774 9.172 4.267", "O 2.399 9.867 11.491", "O 10.768 3.734 11.701", "O 4.711 6.183 8.137", "O 5.294 11.702 4.079", "O 10.510 4.708 1.395", "O 2.010 6.231 8.181", "O 6.687 8.325 0.455", "O 8.009 3.828 11.641", "O 7.227 7.731 10.137", "O 7.804 1.153 0.537", "O 11.336 0.837 10.323", "O 2.555 12.075 4.077", "O 1.164 9.474 8.748", "O 4.565 1.017 1.847", "O 10.968 9.341 2.312", "O 0.571 11.000 2.872", "O 9.652 0.663 5.656", "O 11.412 2.005 3.040", "O 12.559 11.148 10.520", "O 2.808 11.531 1.277", "O 4.958 5.949 0.630", "O 2.655 2.179 0.142", "O 8.858 1.274 11.025", "O 12.356 2.608 6.085", "O 8.054 3.063 6.861", "O 0.450 0.334 1.098", "O 12.154 5.754 9.096", "O 8.558 3.141 2.927", "O 7.994 5.592 0.563", "O 8.439 7.792 2.664", "O 9.592 8.307 0.090", "O 5.108 8.590 8.876", "O 9.935 5.587 6.902", "O 8.177 5.702 4.418", "O 8.837 0.463 8.366", "O 4.225 1.932 4.729", "O 8.183 5.233 8.995", "O 1.245 10.623 6.243", "O 5.957 5.870 3.306", "O 9.444 10.500 9.842", "O 0.662 1.788 8.960", "O 4.715 0.080 11.841", "O 6.571 11.220 8.740", "O 12.122 12.318 4.995", "O 5.905 8.804 3.224", "O 12.715 6.638 2.976", "O 3.472 2.383 10.271", "O 12.350 5.799 6.064", "O 12.257 6.551 0.096", "O 1.766 1.480 3.224", "O 3.290 3.816 2.438", "O 1.136 7.501 10.857", "O 10.222 3.227 8.860", "O 5.701 7.111 5.661", "O 12.787 12.143 8.026", "O 9.988 10.529 4.359", "O 6.543 1.002 6.143", "O 3.561 10.865 9.205", "O 5.622 10.095 11.037", "O 4.293 7.696 11.145", "O 1.489 7.250 5.265", "O 11.739 8.917 11.199", "O 3.480 5.171 5.681", "O 2.090 3.618 7.873", "O 8.329 10.492 1.862", "O 3.067 8.618 7.034", "O 5.725 2.781 12.537", "O 7.796 11.424 5.772", "O 10.113 7.663 8.740", "O 10.178 11.272 12.563", "O 0.306 2.364 11.866", "O 3.778 11.495 6.691", "O 1.413 4.515 10.641", "O 4.560 0.514 8.753", "O 1.080 8.728 0.792", "O 8.115 8.532 5.044", "O 6.173 3.069 2.532"], "greatest_shear_stress_from_being_held_cubic_GPa": 0.9}, "network_in_r²SCAN": {"percent_of_atoms_by_their_number_of_bonds": {"Ga": {"4": 68, "5": 27, "6": 5}, "Zn": {"4": 67, "5": 33}, "O": {"2": 1, "3": 90, "4": 9}}, "bonds'_quartiles_Å": {"Ga–O": [1.839, 1.868, 1.915], "Zn–O": [1.947, 1.992, 2.076]}, "percent_of_linked_polyhedra_that_share": {"a corner": 89, "an edge": 11, "a face": 0}, "radius_of_a_cell's_widest_void_to_the_nuclei_Å": 2.5, "Bragg_strength": 0.14, "percent_of_crystal-like_atoms": 0, "mean_Bader_charges_e": {"Ga": 1.97, "Zn": 1.35, "O": -1.32}}, "edge_states_in_HSE06": {"highest_filled": {"atoms_that_it_is_spread_over": 12, "percent_on": {"Ga": 5, "Zn": 15, "O": 81}}, "lowest_empty": {"atoms_that_it_is_spread_over": 162, "percent_on": {"Ga": 39, "Zn": 8, "O": 53}}}, "warnings_on_these_values": ["permittivities: soft_polar_mode"], "values": {"gap, in eV": {"r²SCAN": 2.26, "TASK": 3.41, "HSE06": 3.5, "HISS": 4.45, "DD-PBE0": 4.81, "DD-RSH-CAM": 5.67, "G₀W₀ on r²SCAN": 4.3}, "valence edge against a reference at the O atoms, in eV": {"r²SCAN": -10.25, "TASK": -10.74, "HSE06": -11.13, "HISS": -12.12, "DD-PBE0": -11.98, "DD-RSH-CAM": -12.83}, "conduction edge against a reference at the O atoms, in eV": {"r²SCAN": -7.99, "TASK": -7.33, "HSE06": -7.63, "HISS": -7.68, "DD-PBE0": -7.17, "DD-RSH-CAM": -7.16}, "electron's effective mass, in m₀": {"r²SCAN": 0.284, "TASK": 0.336, "HSE06": 0.301}, "optical permittivity ε∞": {"r²SCAN": 3.55, "DD-PBE0": 3.22}, "ions' part of the static permittivity": {"r²SCAN": 7.1}, "density, in g/cm³": {"r²SCAN": 5.15}, "mean Ga–O bond, in Å": {"r²SCAN": 1.89}, "mean Zn–O bond, in Å": {"r²SCAN": 2.025}, "mean number of bonds of Ga": {"r²SCAN": 4.37}, "mean number of bonds of Zn": {"r²SCAN": 4.33}, "mean number of bonds of O": {"r²SCAN": 3.08}}, "ageing_in_r²SCAN": {"trials": 395, "of_which_lowered_the_cell": 1, "lower_forms_taken": 1, "each_cell's_fall_in_energy_eV": [0.16], "like_trials_afterwards_at_random_sites": 24, "falls_of_over_0.04_eV_in_those": []}, "note_on_the_runs": "A run of the ageing, or of its test, holds dozens to hundreds of relaxations, of which only the longest gives the steps and atoms below. A figure in a warning there is one run's.", "run_times": ["anneals by molecular dynamics, and relaxations with a learned potential, and not DFT, 7 runs (174 atoms): 143 to 1,041 s each on one shared H100.", "r²SCAN relaxation of the atoms and the volume, in our DFT code (174 atoms): 54 s on 16 vCPUs (AMD EPYC).", "r²SCAN relaxations that age the cell, in our DFT code (173 atoms): 1,194 s on one H200.", "r²SCAN relaxation of the atoms and the volume, in our DFT code (174 atoms): 8 s on one H200.", "permittivities by perturbation theory, in r²SCAN and then DD-PBE0, in our DFT code (174 atoms): 158 s on one H200.", "single points in r²SCAN, TASK, HSE06, HISS, DD-PBE0, DD-RSH-CAM, with the search for lower states, in our DFT code (174 atoms): 188 s on one H200.", "G₀W₀ on r²SCAN, in our DFT code (174 atoms): 34 s on one H200.", "effective masses by perturbation theory, in r²SCAN, TASK and HSE06, in our DFT code (174 atoms): 22 s on one H200.", "r²SCAN relaxations that test the cell's ageing, in our DFT code (173 atoms): 96 s on one H200."]}